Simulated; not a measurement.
{"formula": "BiB4O6(OH)3", "space_group": "P-1", "property": "relaxed structure and formation energy", "method": {"name": "r²SCAN+rVV10", "program": "dft", "known_error": "On molecular and organic crystals with hydrogen in our tests, none with a Hubbard U, it put 14 formation energies 0.1 eV per atom below their measured enthalpies, and made volumes 5% too small, on average. Its competing phases and elements may have used one too. Put on one zero, their energies agreed within 0.13 meV per atom in nine of ten, but about one magnetic run in fifty ended in another state."}, "notes": ["A learned potential took the relaxation's first steps, and DFT finished it. No distortion of lower symmetry was looked for, except any that an order of spins or orbitals brings, so the crystal may be unstable against one.", "The values with spin–orbit coupling rest on a further run, with no atom moved. All the others leave it out. In our tests on four compounds of Pb, formation energies lay 0.12 eV per atom below measured enthalpies on average without the coupling, and 0.03 below with it.", "The hull is built from a list of measured and predicted phases of these elements, in the same method. Most of those were relaxed by a learned potential and then loosely by DFT, which in a few left the potential's cell as it was.", "Without spin–orbit coupling, which lowers free atoms of Tl, Pb, Bi and Po, the cohesive energy is too high.", "A label such as H1 counts that element's sites, in the structure's order.", "Without spin–orbit coupling, a wide gap in r²SCAN+rVV10 of an oxide of Bi is typically within about 10% of the measured edge of absorption.", "With spin–orbit coupling a gap in r²SCAN+rVV10 is usually too narrow, so it needn't be nearer the real one than the gap without."], "values": {"formation_energy_eV_per_atom": -2.051, "energy_above_hull_meV_per_atom": 15, "cohesive_energy_eV_per_atom": 5.6, "band_gap_eV": 4.91, "gap_is_direct": false, "least_direct_gap_eV": 5.11, "density_g_per_cm3": 3.91, "volume_Å3_per_atom": 9.98, "magnetic_order": "none", "formation_energy_with_spin_orbit_eV_per_atom": -2.022, "band_gap_with_spin_orbit_eV": 4.25, "least_direct_gap_with_spin_orbit_eV": 4.44, "dimensions_of_bonding": 1, "is_polar": false, "nearest_neighbours_Å": {"H–O": 0.98, "B–O": 1.35, "Bi–O": 2.14}, "neighbours": {"Bi": "7 O at 2.14 to 2.86 Å [1 more O at 3.10 Å]", "H1": "1 O at 0.98 Å, facing 1 O at 1.81 Å (O–H···O 170°)", "H2 and H3": "1 O at 0.98 to 0.99 Å, facing 1 O at 1.63 to 1.73 Å (O–H···O 176 to 177°)", "B1": "4 O (1 at 1.44, 1 at 1.47 and 2 at 1.48 Å)", "B2, B3 and B4": "3 O at 1.35 to 1.39 Å", "O1, O6 and O8": "2 B at 1.36 to 1.48 Å (119 to 130° apart)", "O2 and O5": "2 B at 1.36 to 1.48 Å (121 to 124° apart) and 1 Bi at 2.53 to 2.73 Å", "O3": "1 H at 0.98 Å and 2 Bi at 2.20 and 2.29 Å (Bi–O–Bi 108°)", "O4": "1 H at 0.99 Å and 1 B at 1.36 Å", "O7": "1 B at 1.35 Å and 2 Bi at 2.14 and 2.68 Å", "O9": "1 H at 0.98 Å, 1 B at 1.36 Å and 1 Bi at 2.86 Å (B–O–Bi 105°)"}, "shortest_distances_of_other_pairs_Å": {"Bi–B": 3.09, "Bi–Bi": 3.64}, "lowest_mixture_of_other_formulas": [{"formula": "BiB3O6", "space_group": "Pca2_1", "share_of_atoms": 0.588, "formation_energy_eV_per_atom": -2.37, "structure_is_from": "the Materials Project"}, {"formula": "H3BO3", "space_group": "P3_2", "share_of_atoms": 0.412, "formation_energy_eV_per_atom": -1.633, "structure_is_from": "the Materials Project"}], "energy_above_that_mixture_meV_per_atom": 15}, "structure": {"cell": {"a": 4.272, "b": 8.506, "c": 10.426, "alpha": 113.29, "beta": 101.49, "gamma": 90.74}, "sites": [["Bi", "2i", 0.1663, 0.3275, 0.0448], ["H", "2i", 0.0519, 0.3569, 0.785], ["H", "2i", 0.0864, 0.9168, 0.3893], ["H", "2i", 0.4646, 0.5587, 0.3979], ["B", "2i", 0.0093, 0.1108, 0.2441], ["B", "2i", 0.114, 0.7862, 0.5122], ["B", "2i", 0.2508, 0.6231, 0.6543], ["B", "2i", 0.4546, 0.95, 0.1356], ["O", "2i", 0.0219, 0.103, 0.3848], ["O", "2i", 0.0854, 0.721, 0.751], ["O", "2i", 0.1199, 0.4395, 0.8852], ["O", "2i", 0.1365, 0.8039, 0.3905], ["O", "2i", 0.2223, 0.031, 0.8656], ["O", "2i", 0.2448, 0.6447, 0.5284], ["O", "2i", 0.3163, 0.7866, 0.0603], ["O", "2i", 0.3196, 0.093, 0.2086], ["O", "2i", 0.4192, 0.4985, 0.6776]], "relaxed_in": "r²SCAN+rVV10", "before_relaxation": {"source": "a calculated one from the Open Quantum Materials Database", "space_group": "P-1", "cell": {"a": 4.235, "b": 8.463, "c": 10.284, "alpha": 113.25, "beta": 101.79, "gamma": 91.5}, "sites": [["Bi", "2i", 0.1887, 0.3333, 0.0474], ["H", "2i", 0.0546, 0.3548, 0.7825], ["H", "2i", 0.0869, 0.923, 0.3854], ["H", "2i", 0.4547, 0.5596, 0.4017], ["B", "2i", 0.0121, 0.1142, 0.2448], ["B", "2i", 0.1121, 0.7864, 0.5074], ["B", "2i", 0.2505, 0.6208, 0.6517], ["B", "2i", 0.4521, 0.951, 0.1359], ["O", "2i", 0.0263, 0.1043, 0.3878], ["O", "2i", 0.0794, 0.7159, 0.7484], ["O", "2i", 0.1352, 0.4449, 0.8835], ["O", "2i", 0.1366, 0.8064, 0.3849], ["O", "2i", 0.2229, 0.0293, 0.8681], ["O", "2i", 0.2447, 0.6444, 0.5239], ["O", "2i", 0.3101, 0.7853, 0.0644], ["O", "2i", 0.3252, 0.0979, 0.2101], ["O", "2i", 0.4218, 0.496, 0.6747]]}}, "notes_on_the_results": {"notes": ["Through its 7 O, Bi shares edges with 1 Bi and 1 B, and corners with 2 Bi and 5 B. Through its 3 to 4 O, each B shares an edge with 0 to 1 Bi, and corners with 0 to 2 Bi and 2 to 4 B (B–O–B 119 to 130°).", "The strongest bonds, judged by their lengths, form chains, and the shortest contact between those is H–O at 1.63 Å. Between atoms other than H it is O–O at 2.62 Å.", "The formation energy is relative to rhombohedral Bi, H₂ molecules, α-rhombohedral B and O₂ molecules.", "No other structure of this formula was found to lie lower.", "No moments survive from a start with parallel spins.", "The band gap is indirect, from a point near k = (0.43, 0.41, −0.23) to the zone-boundary point k = (0, 0, 0.5). The least direct gap lies at the zone-boundary point k = (0, 0, 0.5). Here k is in the reciprocal axes of the conventional cell."]}, "run_times": {"relaxation_and_ground_state": ["The learned potential PET-MAD, first guess at the structure, which DFT may not use (34 atoms): 20 s on 4 vCPUs (AMD EPYC).", "r²SCAN+rVV10 single point, 2 runs (34 atoms): 6 s (20 k-points) and 14 s (36 k-points, spin-polarised) on 16 vCPUs (AMD EPYC).", "r²SCAN+rVV10 relaxation, 2 runs (34 atoms): 19 s (128 k-points, 2 steps) and 29 s (36 k-points, 13 steps) on 16 vCPUs (AMD EPYC).", "r²SCAN+rVV10 single point with band energies, 3 runs (34 atoms, 36 k-points): from 5 s (bands at 15 k-points) to 16 s (bands at 128 k-points) on 16 vCPUs (AMD EPYC), summing to 32 s.", "r²SCAN+rVV10+SOC single point with band energies, 2 runs (34 atoms, 20 k-points): 12 s (bands at 13 k-points) and 26 s (with a search for the band edges over many further k-points) on 16 vCPUs (AMD EPYC).", "Together these used 38 vCPU-minutes."]}}